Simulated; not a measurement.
{"formula": "AsO2", "space_group": "C2/c", "property": "orbital make-up of the electronic states", "method": {"name": "r²SCAN, with Löwdin's projections of the states", "program": "our DFT code", "known_error": "In our tests on 61 crystals, our DFT code and VASP agreed within 0.05 eV on a centre and 1 point on a share nine times in ten, but another choice of orbitals often changes a share by 10 to 60% of itself, and typically moves a centre by 0.1 eV, or by 0.3 for an early metal's d and 0.7 for a metal's p."}, "notes": ["Our DFT code projects the states on free atoms' orbitals, made orthogonal by Löwdin's method, and our own script averages over energy, so counts and shares are approximate.", "A shell's centre is the mean energy of the middle 80% of its filled states, over all its element's atoms, and its marks are the means around their 10% and 90% points. Its count includes its share of the bonds, so a formally empty shell has one too.", "What a shell has below the lowest energy that is counted, as in the 2s bands of N, O and F, is left out, so its count can be short.", "Energies are from the valence-band top, and states are counted down to −12 eV, or −17 for As 4s. A shell may have gaps between its marks, so its centre is a mean and needn't be a level. Weight in a distant band can pull a mark far out, and the centre too.", "The shares of the highest filled and the lowest empty state are means over any states that are degenerate with them. Those within 0.3 eV can differ, since a flatter band nearby can outweigh that state.", "The rest of the states lies in shells that aren't named, such as most elements' outer s, or in no orbital, as between the atoms.", "The remaining notes are on the crystal's structure and ground state.", "The gap in r²SCAN is typically 20 to 30% too narrow, by our tests."], "values": {"filled_shells": {"As 4s": {"electrons_per_atom": 1.1, "centre_eV": -8.2, "lower_mark_eV": -11.9, "upper_mark_eV": -0.8}, "As 4p": {"electrons_per_atom": 1.4, "centre_eV": -5.26, "lower_mark_eV": -8.4, "upper_mark_eV": -1.3}, "O 2p": {"electrons_per_atom": 4.9, "centre_eV": -3.29, "lower_mark_eV": -8.0, "upper_mark_eV": -0.7}}, "shares_within_0.3_eV_of_the_valence_band_top_percent": {"O 2p": 75, "As 4s": 13, "As 4p": 11, "the rest": 2}, "shares_within_0.3_eV_of_the_conduction_band_bottom_percent": {"O 2p": 40, "As 4s": 33, "As 4p": 11, "the rest": 15}, "shares_of_the_highest_filled_state_percent": {"O 2p": 77, "As 4s": 12, "As 4p": 9, "the rest": 1}, "shares_of_the_lowest_empty_state_percent": {"O 2p": 41, "As 4s": 33, "As 4p": 11, "the rest": 15}}, "structure": {"cell": {"a": 11.399, "b": 4.487, "c": 5.03, "beta": 103.14}, "sites": [["As", "4c", 0.25, 0.25, 0], ["As", "4e", 0, 0.1949, 0.25], ["O", "8f", 0.0933, 0.0933, 0.9597], ["O", "8f", 0.1955, 0.4477, 0.6786]], "relaxed_in": "r²SCAN", "starting_structure": "a calculated one from the Open Quantum Materials Database"}, "ground_state": {"method": "r²SCAN", "program": "our DFT code", "energy_above_hull_meV_per_atom": 96, "magnetic_order": "none"}, "notes_on_the_results": {"notes": ["The remaining notes are on the crystal's structure and ground state.", "The crystal lies 96 meV per atom above another structure of this formula, a measured one (COD 9007637) in space group Pnma, whose strongest bonds, judged by their lengths, form layers."]}, "run_times": {"this_property": ["Our DFT code, r²SCAN single point with density of states (12 atoms, 180 k-points, 2,028-point k-mesh for the density of states): 20 s on 16 vCPUs (Intel Xeon)."]}}